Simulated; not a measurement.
{"formula": "LiYMo3O8", "space_group": "P3m1", "property": "altermagnetism and spin splitting", "method": {"name": "r²SCAN+U (U = 2.7 eV on Mo)", "program": "our DFT code", "known_error": "Its classing of a given order agreed with a second analysis for all 137 antiferromagnets in our tests, so it is as sure as the calculated order and structure."}, "notes": ["These values belong to the calculated collinear order, which may well not be the real one, and another order would have others.", "The remaining notes are on the crystal's structure and ground state.", "In r²SCAN+U, our DFT code puts Mo₂O₃, of which our lists have no measured sample, 0.2 eV per Mo below a mixture of Mo and MoO₂, with the metal at its fitted energy. VASP, whose U acts on other orbitals, puts it 0.1 eV above. So the energy of a reaction in which trivalent Mo changes its valence is unsure by a few tenths of an eV per Mo, which can bear on the energy above the hull.", "The gap in r²SCAN+U may be too narrow, but a U on Mo or W can also open a gap in a crystal that is really a metal.", "r²SCAN+U can choose the wrong magnetic order, or give one to a crystal that really has none."], "caution": "The crystal's structure or ground state is in some doubt; see the notes after the results.", "values": {"is_altermagnet": false, "largest_spin_moment_within_a_sphere_μB": 1.09}, "structure": {"cell": {"a": 6.094, "c": 4.976}, "sites": [["Li", "1a", 0, 0, 0], ["Y", "1b", "1/3", "2/3", 0.0587], ["Mo", "3d", 0.829, 0.171, 0.563], ["O", "1a", 0, 0, 0.3525], ["O", "1c", "2/3", "1/3", 0.7939], ["O", "3d", 0.1529, 0.8471, 0.7958], ["O", "3d", 0.5035, 0.4965, 0.3552]], "relaxed_in": "r²SCAN+U (U = 2.7 eV on Mo)", "starting_structure": "a calculated one from the Materials Project"}, "ground_state": {"method": "r²SCAN+U", "program": "our DFT code", "energy_above_hull_meV_per_atom": 83, "magnetic_order": "antiferromagnetic", "kind_of_order_is_decided_in_this_method": false}, "notes_on_the_results": {"notes": ["In the calculated order, spins are opposed in 2/3 of the Mo–Mo pairs at 2.97 Å and in 2/3 at 3.13 Å. The real crystal's pattern can be another.", "It isn't an altermagnet, since a translation takes one spin's atoms to the other's, which makes the two spins' bands the same at every k-point. None of the orders that were searched is one.", "The remaining notes are on the crystal's structure and ground state.", "Started from a learned potential's guess instead, DFT relaxes the crystal into another form, with space group P3m1 and 11.54 Å³ per atom, which is 3 meV per atom lower.", "In its magnetic order, a distortion strains the crystal by up to 0.9% and shifts atoms by up to 0.06 Å, which is averaged out in the structure that is given.", "A U works against bonds between atoms of Mo or W, and favours moments in their place: in our tests with r²SCAN, it removed the pairs of MoO₂'s measured structure, and took the real La₂Mo₂O₇ from 9 to 67 meV per atom above the hull. Here such atoms have moments and lie near enough to bond, so those moments, the structure and any gap may be false, and the crystal may seem more stable than it is."]}}